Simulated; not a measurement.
{"step": "SiH2I2* → SiHI2* + H*", "covered_by": "CO*, 4 in the cell, or 3.0 a nm²", "face": "Mo₃Si(110)", "about": "Part of a network of reactions for the thermal atomic layer deposition of Mo3Si on itself. The slab was cut from the crystal at rev-vdW-DF2's lattice (a = 4.891 Å), and is 6.7 Å thick, with its lowest 44% of atoms held and Si outermost. In rev-vdW-DF2 it had the lowest surface energy of 15 endings of 5 low-index faces that aren't polar, each in its smallest cell, at chemical potentials midway between those of the film's equilibria with its two neighbouring solids. In rev-vdW-DF2's tests of this slab with Cl, CO and an adatom, a finer k-mesh than the energies' moved an energy of adsorption by up to 0.008 eV (0.5%), a wider cell (where the site was the same) by 0.005 eV (0.3%), and more held layers by 0.05 eV (3.1%), where the percentages are of those energies' mean size.", "method": "Plane-wave PAW DFT in our DFT code. rev-vdW-DF2 made the structures and vibrations, from starts that learned potentials proposed, and r²SCAN+rVV10, optB88-vdW and RPBE are single points on those structures. optB88-vdW is close kin to rev-vdW-DF2, so their agreement shows little. RPBE has no dispersion, so it binds large fragments too weakly, to the slab and to each other. A star marks what is adsorbed. Energies are electronic, with no zero-point energy unless they say so. PET-MAD ran with D3 dispersion. The slab is Mo48Si24, with its lowest 32 atoms held, in a cell of 1.35 nm² by 22.5 Å, with a dipole correction. Its k-mesh is 2×2 shifted for structures and 3×3 shifted for energies, which are extrapolated from a Gaussian smearing of 0.2 eV. Each energy had a search for lower electronic states. rev-vdW-DF2's also tested for a magnet, and the other methods have spin only where it found one. In a bond or a structure the slab's atoms are marked (s) and the layer's (l), and z is from the slab's highest atom under the layer alone. Atoms count as bonded within 1.22 times the sum of their covalent radii plus 0.1 Å, and hollows of different stacking aren't told apart. Wavenumbers are with the slab held still, so by the reduced mass the stretch of a bond to one of its atoms is too low, by up to about half where that atom is much the lighter. The layer is held still too, so the stretch of a heavy atom's bond to one of its light atoms can be several times too low. The layer's copies are spectators, and whatever the equation names is added to them. Every structure has that same count, which stay whole on the slab but are arranged anew, and its energy is taken against the layer alone, as its own search arranged it, which needn't be the lowest way. What is added can squeeze the spectators into the rest of a small cell, which can cost more than on a wide face at this coverage. Only a metal atom that is added, bare or in a complex, may bond to spectators, and not if one of its ligands is their like. Any other bond to one counts as another species, and so as another step. Whether such a layer would form, or last at a process's temperature, isn't tested here. Each reactant and product is at its lowest found, in a cell of its own with the whole layer. But SiH2I2* was sought by landing the free molecule, so a lower form may lie behind a barrier. A path may pass through such a form, and the values still count from the given one.", "the_layer_alone_in_rev-vdW-DF2": {"copies_by_their_bonds": {"C to 1 Mo": 4}}, "search": "The learned potential PET-MAD began 18 scans and 40 guesses with the bonds half made, tried tops in 64 further arrangements of the spectators, and refined the lowest. DFT tried 3 of its lowest paths, and a lower one may exist. Moves between sites, of the spectators too, are taken to be faster than the step.", "known_errors": ["Against 15 barriers of small molecules on Ru, Rh, Ir and NiAl, derived from measurements (three are those of functionals that match molecular beams, one of them RPBE), the mean absolute error was 0.41 eV (46% of the mean size) in rev-vdW-DF2, 0.50 (55%) in r²SCAN+rVV10, 0.35 (39%) in optB88-vdW and 0.16 (18%) in RPBE. On average rev-vdW-DF2 put the 7 from the gas 0.56 eV (77%) too low, the 5 splittings on the surface 0.29 eV (31%) too low and the 3 recombinations 0.28 eV (22%) too high. In rev-vdW-DF2, 29 differences between them of over 0.2 eV (0.87 on average) were 58% off, and 86% had the right sign. So rev-vdW-DF2 missed our pass mark (0.2 eV and 25%, with differences under 50% off and 85% right in sign). RPBE met it. Trends between faces are barely tested. No measured case had a halogen, a precursor or a large ligand, or was on Mo or a silicide.", "That check is of clean faces. Among spectators only two values were checked, water's binding among O on Ru and CO's barrier to burning among O on Rh (with 0.44 of a layer, against the measured 0.5), and the mean absolute error was 0.18 eV (20% of the mean size) in rev-vdW-DF2, 0.33 (37%) in r²SCAN+rVV10, 0.18 (21%) in optB88-vdW and 0.27 (30%) in RPBE. These are too few for a pass.", "A lower arrangement may exist. A fragment that is no step's reactant has seldom had such a start.", "Of 161 random states and tops on covered faces, a search twice as long from another seed found one lower by over 0.1 eV for 29 (18%), by 1.12 eV at most, and only a higher one for 25. It found one for 1 of the 2 that had none.", "In 14 random cases with no spin in the narrower cells, VASP's r²SCAN+rVV10 gave the saddles' heights over their two ends within 0.008 eV of this program's on average (1.0% of their mean size), and 0.04 eV at worst."], "outcome": "The top is a saddle that was converged on DFT's forces, with a negative curvature along its mode. DFT relaxations from its two sides gave the structures before and after it. Those could stop at 0.05 eV/Å, so either may be a shelf and no true minimum.", "top_above_the_reactants_eV": {"covered": {"rev-vdW-DF2": 0.12, "r²SCAN+rVV10": 0.15, "optB88-vdW": 0.12, "RPBE": 0.12, "range": "0.03 eV, 24% of their mean size (0.03 eV without RPBE)"}, "clean": {"rev-vdW-DF2": 0.1, "r²SCAN+rVV10": 0.14, "optB88-vdW": 0.1, "RPBE": 0.1}}, "top_above_the_free_molecule_eV": {"covered": {"rev-vdW-DF2": -1.69, "r²SCAN+rVV10": -1.73, "optB88-vdW": -1.58, "RPBE": -0.67, "range": "1.06 eV, 75% of their mean size (0.15 eV without RPBE)", "signs": "agree"}, "clean": {"rev-vdW-DF2": -1.77, "r²SCAN+rVV10": -1.82, "optB88-vdW": -1.64, "RPBE": -0.81}}, "top_above_the_products_eV": {"covered": {"rev-vdW-DF2": 0.44, "r²SCAN+rVV10": 0.36, "optB88-vdW": 0.46, "RPBE": 0.09, "range": "0.37 eV, 110% of their mean size (0.10 eV without RPBE)"}, "clean": {"rev-vdW-DF2": 0.31, "r²SCAN+rVV10": 0.22, "optB88-vdW": 0.34, "RPBE": 0.01}}, "reaction_energy_eV": {"covered": {"rev-vdW-DF2": -0.32, "r²SCAN+rVV10": -0.21, "optB88-vdW": -0.34, "RPBE": 0.02, "range": "0.36 eV, 162% of their mean size (0.13 eV without RPBE)", "signs": "too near zero to tell"}, "clean": {"rev-vdW-DF2": -0.21, "r²SCAN+rVV10": -0.08, "optB88-vdW": -0.24, "RPBE": 0.09}}, "rise_of_the_top_from_the_clean_face_eV": {"rev-vdW-DF2": 0.08, "r²SCAN+rVV10": 0.09, "optB88-vdW": 0.07, "RPBE": 0.14, "range": "0.07 eV, of values near zero (0.02 eV without RPBE)", "signs": "agree"}, "entrance": "PET-MAD pressed the molecule through the layer onto the slab and lifted it off in several ways, and DFT relaxed only the highest point of the lowest one or two, with the height of its centre held and springs that keep its bonds from stretching far, which can raise it. A point whose layer then moved by over 0.8 Å is passed over, so the easiest way in may be lower. It lay 3.6 Å from the slab, and at -0.46 eV against the free molecule in rev-vdW-DF2. So no clear barrier over the gas was seen, but the potential may hide one further in. The layer moved by up to 0.3 Å in that relaxation, so a point further in may lie higher.", "rates": {"about": "By transition-state theory, at kT/h over the highest in free energy of the top and the two sides, with no tunnelling, diffusion or count of equivalent paths. Where two fragments meet, a constant is per site, and is to be multiplied by both coverages. The adsorbate's atoms vibrate harmonically on a rigid slab, with imaginary modes and those under 50 cm⁻¹ raised to that, which understates the entropy of what is loosely bound. They leave out the layer's own vibrations and the entropy of its arrangements.", "°C": [200, 300, 400], "forward": {"rev-vdW-DF2_zero_point_change_to_the_top_eV": -0.06, "rev-vdW-DF2_prefactor_over_the_top_at_300_°C_per_s": "1.0e+13", "log10_rate_constant_per_s": {"rev-vdW-DF2": [12.3, 12.5, 12.6], "r²SCAN+rVV10": [11.9, 12.2, 12.4], "optB88-vdW": [12.3, 12.5, 12.6], "RPBE": [12.3, 12.5, 12.6], "range": [0.4, 0.3, 0.2], "range_without_RPBE": [0.4, 0.3, 0.2]}}, "backward": {"rev-vdW-DF2_zero_point_change_to_the_top_eV": -0.05, "rev-vdW-DF2_prefactor_over_the_top_at_300_°C_per_s": "9.3e+12", "log10_rate_constant_per_s": {"rev-vdW-DF2": [8.8, 9.5, 10.1], "r²SCAN+rVV10": [9.6, 10.2, 10.7], "optB88-vdW": [8.5, 9.3, 9.9], "RPBE": [12.5, 12.6, 12.7], "range": [4.0, 3.3, 2.8], "range_without_RPBE": [1.1, 0.9, 0.8]}}, "from_the_gas": {"about": "Of an ideal gas that is trapped at every collision, and then either leaves or takes this step, on 15 sites a nm². It assumes a free way to where the path begins, which may be a ready hole in the layer, so the real chance may be orders of magnitude lower.", "collisions_per_site_and_s_at_10_Pa": [4800.0, 4400.0, 4000.0], "log10_chance_per_collision_if_the_way_in_is_free": {"rev-vdW-DF2": [0.0, 0.0, 0.0], "r²SCAN+rVV10": [0.0, 0.0, 0.0], "optB88-vdW": [0.0, 0.0, 0.0], "RPBE": [0.0, 0.0, -0.1], "range": [0.0, 0.0, 0.1], "range_without_RPBE": [0.0, 0.0, 0.0]}}}, "in_rev-vdW-DF2": {"apart": {"SiH2I2*": "Si to 2 Mo and 2 Si; H to 1 Mo (×2)", "H*": "H to 3 Mo", "SiHI2*": "I to 1 Mo (×2); Si to 1 Mo"}, "along_the_path": {"before": {"eV_against_the_top_on_the_structures_mesh": -0.12, "parting_Si2–H4_Å": 1.69, "bonded": "Si to 2 Mo and 2 Si; H to 1 Mo (×2)"}, "top": {"eV_against_the_top_on_the_structures_mesh": 0.0, "parting_Si2–H4_Å": 2.18, "bonded": "Si to 2 Mo and 2 Si; H to 1 Mo (×2)"}, "after": {"eV_against_the_top_on_the_structures_mesh": -0.08, "parting_Si2–H4_Å": 2.69, "bonded": "Si to 2 Mo and 2 Si; H to 1 Mo; H to 1 Mo and 1 Si"}}, "at_the_top": {"bonds_to_the_slab_Å": {"Si2–Mo(s)": [2.49, 2.68], "Si2–Si(s)": [2.7, 2.72], "H3–Mo(s)": [1.86], "H4–Mo(s)": [1.79]}, "own_bonds_Å": {"I1–Si2": 2.54, "Si2–H3": 1.66, "Si2–I5": 2.54}, "bader_charge_e": -0.49, "bader_charges_e": {"I1": -0.39, "Si2": 1.1, "H3": -0.55, "H4": -0.27, "I5": -0.39}, "work_function_eV": {"the_layer_alone": 5.27, "with_it": 5.27}, "wavenumbers_cm-1": "560i 20 32 32 60 74 112 228 308 367 502 611 1270 1388 1584", "to_the_nearest_spectators_Å": ["H4–C(l) 4.07", "I5–O(l) 4.15", "I1–O(l) 4.32"], "structure_Å": "I1 0.00 0.00 3.21; Si2 -0.06 1.99 1.64; H3 -1.71 2.00 1.42; H4 2.06 1.83 1.19; I5 -0.05 3.95 3.25; Mo(s) -1.76 1.92 -0.44; Mo(s) 1.32 2.10 -0.42; Si(s) -0.17 -0.12 -0.04; Si(s) -0.26 4.13 -0.03; C(l) 5.20 -0.73 1.63; O(l) 2.13 7.44 2.73; O(l) -2.58 -3.43 2.73"}}, "doubts": ["Some of these results are doubtful; see the notes after them."], "notes_on_the_results": {"doubts": ["On PET-MAD 12 of 56 starts of SiH2I2* broke up, so it may split where it reaches the slab, as most of those starts put it in a ready hole in the layer. Its state is only the lowest that stayed whole.", "In rev-vdW-DF2 2 of 5 starts of SiH2I2* on the clean face didn't stay as they were. The lowest of those became SiHI2* + H*, 0.04 eV below the given state, which may be short-lived.", "On PET-MAD 36 of 112 starts of SiH2I2* on the clean face broke up, so it may split as it lands. Its state is only the lowest that stayed whole.", "In rev-vdW-DF2 1 of 5 starts of SiHI2* on the clean face didn't stay as they were. The lowest of those became SiI2* + H*, 0.47 eV above the given state, which may be short-lived."]}, "run_times": ["a search for a fragment's layers with the learned potential PET-MAD (112 atoms): 2,717 s on 16 vCPUs (AMD EPYC).", "anneals by molecular dynamics, and relaxations with a learned potential, and not DFT (80 atoms): 145 s on one shared H100.", "relaxations with a learned potential, and not DFT (80 atoms): 2 s on one shared H100.", "rev-vdW-DF2 relaxation of a slab in our DFT code, 5 runs (80 atoms): 58 to 157 s each on 16 vCPUs (AMD EPYC).", "rev-vdW-DF2 single point on a slab in our DFT code, with a search for lower electronic states, 3 runs (80 to 85 atoms): 21 to 348 s each on 16 vCPUs (AMD EPYC).", "a search for a fragment's poses with the learned potential PET-MAD (77 atoms): 943 s on 16 vCPUs (AMD EPYC).", "a search for a step's saddles with the learned potential PET-MAD, 2 runs (77 to 85 atoms): 1,075 to 1,110 s each on 16 vCPUs (AMD EPYC, Intel Xeon).", "a search for a fragment's poses among spectators with the learned potential PET-MAD (85 atoms): 754 s on 16 vCPUs (Intel Xeon).", "rev-vdW-DF2 search for a saddle and its ends in our DFT code, with the learned potential PET-MAD choosing the steps (85 atoms): 713 s on 16 vCPUs (AMD EPYC).", "r²SCAN+rVV10 single point on a slab in our DFT code, with a search for lower electronic states, 2 runs (80 to 85 atoms): 171 to 187 s each on 16 vCPUs (AMD EPYC).", "optB88-vdW single point on a slab in our DFT code, with a search for lower electronic states, 2 runs (80 to 85 atoms): 62 to 115 s each on 16 vCPUs (AMD EPYC, Intel Xeon).", "RPBE single point on a slab in our DFT code, with a search for lower electronic states, 2 runs (80 to 85 atoms): 54 to 64 s each on 16 vCPUs (AMD EPYC, Intel Xeon).", "rev-vdW-DF2 force constants of an adsorbate by finite differences in our DFT code (85 atoms): 360 s on 16 vCPUs (AMD EPYC)."]}